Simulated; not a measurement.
{"formula": "FeCr2O4", "space_group": "I4_1/amd", "property": "phonon spectrum", "method": {"name": "harmonic phonons by finite displacements in r²SCAN+U", "program": "The DFT code for the forces and phonopy 4.13 for the interpolation, with our own scripts for the force constants and sums", "known_error": "In our tests of r²SCAN on magnetic insulators, mostly with a U, the highest optical frequency at Γ, without any longitudinal shift, was typically 1% from the measured one and at worst 35% (17 crystals), and the entropy, which lacks the spins' part, up to 22% too low (4)."}, "notes": ["The force constants are from frozen waves at 4 distinct wavevectors, on a superlattice that is at least 11 Å across.", "The LO–TO splitting is from Born charges and ε∞ found by perturbation theory with PBEsol+U, on the crystal as relaxed in PBEsol+U, with a U of 2.8 eV on Cr and 3.5 eV on Fe, so the longitudinal modes and the highest frequency are less sure than the rest.", "The sums over the modes are given whether or not the crystal survives to each temperature, and leave out anharmonicity, thermal expansion and the spins' part.", "The forces are those of its calculated ferrimagnetic order at 0 K.", "An instability between the calculated wavevectors could be missed, as could a weak one to a uniform strain.", "The Debye temperature is that of a Debye spectrum with the same mean frequency, and can lie far from the usual one, which rests on the sound waves.", "The dispersion's lines are in the reciprocal axes of the conventional cell, and run from Γ up to the wave that doubles the primitive cell. A point with * is interpolated, which is least sure for the lowest branches, and can make a real mode imaginary. At ζ = 0 the longitudinal modes have their shift for that direction.", "Wavevectors q are in the reciprocal axes of the conventional cell.", "The remaining notes are on the crystal's structure and ground state.", "In our tests on oxides, the gap in r²SCAN with a U missed measured ones by 0.5 eV on average, and was about as often too wide as too narrow.", "r²SCAN+U can choose the wrong magnetic order, or give one to a crystal that really has none.", "With a U, an order of the d orbitals can distort a crystal far more than it really does."], "caution": "Some of these results are doubtful; see the notes after them.", "values": {"has_imaginary_modes": false, "highest_frequency_cm-1": 686, "optical_frequencies_at_gamma_cm-1": [152, 152, 161, 161, 197, 197, 205, 207, 222, 319, 327, 380, 380, 397, 420, 420, 420, 438, 438, 446, 448, 448, 457, 457, 458, 472, 472, 475, 476, 495, 518, 569, 569, 592, 593, 593, 595, 643, 680], "frequencies_at_zone_boundary_cm-1": {"q = (1/2, 0, 1/2)": [87, 101, 119, 142, 147, 178, 185, 202, 214, 256, 257, 274, 278, 282, 308, 365, 370, 417, 420, 429, 443, 443, 446, 448, 449, 455, 455, 456, 471, 474, 513, 528, 536, 539, 559, 580, 581, 582, 624, 632, 669, 686], "q = (0, 0, 1)": [100, 100, 121, 121, 179, 179, 211, 211, 262, 262, 267, 267, 274, 274, 291, 291, 399, 399, 420, 420, 438, 438, 449, 449, 454, 454, 463, 463, 470, 470, 529, 529, 562, 562, 562, 562, 569, 569, 636, 636, 657, 657], "q = (1/2, 1/2, 0)": [113, 113, 146, 146, 160, 160, 190, 190, 262, 262, 267, 267, 289, 289, 290, 290, 395, 395, 419, 419, 441, 441, 444, 444, 455, 455, 458, 458, 472, 472, 538, 538, 549, 549, 568, 568, 583, 583, 633, 633, 650, 650]}, "dispersion_cm-1": {"(ζ, 0, 0)": {"ζ = 0": [0, 0, 0, 152, 161, 161, 184, 197, 197, 205, 207, 222, 319, 327, 380, 392, 397, 420, 420, 420, 438, 439, 446, 448, 449, 457, 458, 472, 472, 475, 476, 495, 518, 537, 569, 592, 593, 593, 595, 643, 662, 680], "ζ = 1/2*": [80, 109, 128, 154, 158, 172, 186, 204, 219, 226, 229, 270, 279, 308, 349, 351, 357, 412, 421, 427, 438, 439, 446, 447, 454, 455, 459, 461, 469, 473, 526, 529, 530, 549, 561, 569, 582, 582, 632, 636, 659, 679], "ζ = 1": [100, 100, 121, 121, 179, 179, 211, 211, 262, 262, 267, 267, 274, 274, 291, 291, 399, 399, 420, 420, 438, 438, 449, 449, 454, 454, 463, 463, 470, 470, 529, 529, 562, 562, 562, 562, 569, 569, 636, 636, 657, 657]}, "(ζ, ζ, 0)": {"ζ = 0": [0, 0, 0, 152, 161, 161, 184, 197, 197, 205, 207, 222, 319, 327, 380, 392, 397, 420, 420, 420, 438, 439, 446, 448, 449, 457, 458, 472, 472, 475, 476, 495, 518, 537, 569, 592, 593, 593, 595, 643, 662, 680], "ζ = 1/4*": [82, 87, 136, 141, 148, 151, 190, 198, 213, 217, 220, 239, 305, 316, 347, 358, 387, 421, 423, 427, 436, 441, 447, 447, 452, 453, 453, 466, 467, 470, 498, 523, 528, 542, 566, 586, 591, 594, 619, 631, 654, 679], "ζ = 1/2": [113, 113, 146, 146, 160, 160, 190, 190, 262, 262, 267, 267, 289, 289, 290, 290, 395, 395, 419, 419, 441, 441, 444, 444, 455, 455, 458, 458, 472, 472, 538, 538, 549, 549, 568, 568, 583, 583, 633, 633, 650, 650]}, "(0, 0, ζ)": {"ζ = 0": [0, 0, 0, 152, 152, 161, 161, 197, 197, 205, 207, 225, 319, 327, 380, 380, 400, 420, 420, 420, 438, 438, 446, 448, 449, 457, 457, 472, 472, 475, 476, 495, 518, 534, 569, 569, 592, 593, 593, 643, 680, 680], "ζ = 1/2*": [77, 77, 126, 126, 145, 178, 178, 201, 217, 217, 222, 227, 302, 330, 344, 344, 390, 424, 424, 425, 444, 444, 446, 446, 451, 453, 459, 461, 461, 474, 498, 498, 543, 549, 566, 566, 586, 586, 615, 640, 669, 674], "ζ = 1": [100, 100, 121, 121, 179, 179, 211, 211, 262, 262, 267, 267, 274, 274, 291, 291, 399, 399, 420, 420, 438, 438, 449, 449, 454, 454, 463, 463, 470, 470, 529, 529, 562, 562, 562, 562, 569, 569, 636, 636, 657, 657]}}, "density_of_states": {"bin_width_cm-1": 40, "percent_of_modes": [0, 1, 4, 6, 6, 7, 5, 4, 4, 3, 9, 22, 2, 9, 9, 4, 5, 1]}, "mean_frequency_cm-1": 395, "mean_frequency_by_element_cm-1": {"Fe": 188, "Cr": 327, "O": 481}, "debye_temperature_of_the_mean_frequency_K": 758, "widest_gap_cm-1": 0, "zero_point_energy_meV_per_atom": 73.5, "vibrational_free_energy_meV_per_atom": {"50 K": 73, "100 K": 73, "200 K": 66, "298 K": 54, "600 K": -20, "1000 K": -173}, "vibrational_entropy_J_per_K_mol_atoms": {"50 K": 0.6, "100 K": 2.9, "200 K": 9.3, "298 K": 15.7, "600 K": 30.3, "1000 K": 42.4}, "isochoric_heat_capacity_J_per_K_mol_atoms": {"50 K": 1.6, "100 K": 5.5, "200 K": 13.5, "298 K": 18.2, "600 K": 22.9, "1000 K": 24.2}, "isochoric_specific_heat_at_298_K_J_per_g_K": 0.57, "mean_on_site_force_constant_N_per_m": {"Fe": 146, "Cr": 382, "O": 233}, "rms_displacement_along_one_axis_at_298_K_Å": {"Fe": 0.079, "Cr": 0.057, "O": 0.068}, "rms_displacement_along_one_axis_at_0_K_Å": {"Fe": 0.044, "Cr": 0.035, "O": 0.05}, "rms_displacement_by_axis_at_298_K_Å": {"Fe": {"c": 0.065, "perpendicular to c": 0.085}, "Cr": {"c": 0.057, "perpendicular to c": 0.058}, "O": {"c": 0.067, "perpendicular to c": 0.068}}}, "measured": ["The measured heat capacity is 19.12 J/(K·mol of atoms), at 298.15 K, by calorimetry (assessed by Ziemniak et al., Report LM-06K145, 2007).", "The measured standard entropy is 21.74 J/(K·mol of atoms), at 298.15 K, by integrating the heat capacity (Klemme et al., American Mineralogist, 2000).", "The measured highest Raman-active phonon that isn't an LO mode is 674 cm⁻¹, the A1g mode, at room temperature, by Raman spectroscopy, on a single crystal (D’Ippolito et al., Journal of Raman Spectroscopy, 2015).", "A measured heat capacity is at constant pressure, and so tends to lie above one at constant volume. It also includes any share of the spins and of the conduction electrons.", "A measured entropy includes any share of the spins and of the conduction electrons, and what expansion adds, which a value at a fixed volume leaves out.", "A measured frequency includes anharmonicity, which a harmonic one leaves out, and a mode that the measurement doesn't see can lie higher.", "Measured on FeCr2O4 (chromite, Fd-3m): Debye temperature 695 K (from elastic constants).", "Measured on FeCr2O4 (spinel, Fd-3m): Debye temperature 371 K (single crystal, from elastic constants, from single-crystal elastic constants, apparently counted per formula unit rather than per atom).", "Measured on Cr2FeO4 (Fd-3m): heat capacity 133.6 J/(mol K) (298 K).", "Measured on Cr2FeO4 (Fd-3m): heat capacity 133.6 J/(mol K), or 19.09 J/(K·mol of atoms) (298 K).", "Measured on FeCr2O4 (Fd-3m): heat capacity 133.6 J/(mol K) (298.15 K, evaluated compilation).", "Measured on FeCr2O4 (cubic, Fd-3m): standard entropy 146 J/(mol K).", "Measured on FeCr2O4 (chromite, Fd-3m): standard entropy 34.9 cal/(mol K) (298.15 K)."], "structure": {"origin_choice": 2, "cell": {"a": 5.895, "c": 8.522}, "sites": [["Fe", "4a", 0, 0.75, 0.125], ["Cr", "8d", 0, 0, 0.5], ["O", "16h", 0, 0.0228, 0.2658]], "relaxed_in": "r²SCAN+U (U = 2.5 eV on Fe and 1 eV on Cr)", "starting_structure": "a measured one from the Crystallography Open Database"}, "ground_state": {"method": "r²SCAN+U", "program": "dft", "energy_above_hull_meV_per_atom": 0, "magnetic_order": "ferrimagnetic"}, "notes_on_the_results": {"notes": ["The optical frequencies at Γ are without the shift of the longitudinal modes, which takes none above the highest.", "The zone's boundary is listed only where a wave doubles the cell. The softest mode there has 43% of its kinetic energy on Cr, 33% on Fe and 24% on O, and moves the atoms mostly perpendicular to c.", "The spectrum has no gap wider than 6 cm⁻¹.", "Its d or f orbitals are ordered, and how its modes split depends on which of their states the search found.", "The remaining notes are on the crystal's structure and ground state.", "The crystal's relaxation began in space group Fd-3m with 14 atoms in the primitive cell, and didn't keep that symmetry.", "Learned potentials relaxed some other structures of this formula and put them higher, and DFT didn't calculate them, so one may still be lower.", "The lowest calculated mixture of competing phases rests on the fitted energy of Fe, with which that metal's compounds are usually off by 0.1 eV for each of its atoms, and seldom by over 0.3. Alloys and other metal-rich compounds of Fe are left out in r²SCAN+U, and one of them might lower the mixture."]}, "run_times": {"this_property": ["r²SCAN+U single point (14 atoms, 6×6×6 k-mesh, spin-polarised): 22 s on 4 vCPUs (AMD EPYC).", "r²SCAN+U single point, 34 runs (spin-polarised): from 35 s (14 atoms, 6×6×6 k-mesh) to 1.9 min (28 atoms, 108 k-points) on 16 vCPUs (AMD EPYC), summing to 43 min.", "PBEsol+U single point, 4 runs (14 atoms, 75 k-points, spin-polarised): from 5 s (light settings) to 8 s on 4 vCPUs (AMD EPYC), summing to 26 s.", "PBEsol+U search for the lowest filling of the orbitals, 2 runs (14 atoms, 16 k-points, spin-polarised, light settings): 3 to 11 s each on 4 vCPUs (AMD EPYC).", "PBEsol+U relaxation (14 atoms, 75 k-points, spin-polarised, 6 steps): 10 s on 4 vCPUs (AMD EPYC).", "PBEsol+U relaxation (14 atoms, 245 k-points, spin-polarised, 2 steps): 9 s on 16 vCPUs (AMD EPYC).", "PBEsol+U single point with band energies, 4 runs (14 atoms, 245 k-points, spin-polarised): from 7 s (bands at 7 k-points) to 15 s (bands at 61 k-points) on 4 vCPUs (AMD EPYC), summing to 42 s.", "PBEsol+U DFPT permittivity and Born charges with their ground state (14 atoms, 5×5×5 k-mesh, spin-polarised): 2.2 min on 16 vCPUs (AMD EPYC).", "phonopy, phonon spectrum and thermal properties from given force constants (14 atoms): 7 s on 4 vCPUs (AMD EPYC).", "phonopy, phonon density of states from given force constants (14 atoms): 4 s on 4 vCPUs (Intel Xeon).", "phonopy, phonon dispersion from given force constants (14 atoms): 1 s on 4 vCPUs (Intel Xeon).", "Together these used 12 vCPU-hours."]}}